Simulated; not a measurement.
{"formula": "K2SrGeCl6", "space_group": "R3", "property": "band gap", "method": {"name": "HSE06, without phonons or spin–orbit coupling, but for the values that name the coupling", "program": "dft"}, "notes": ["Coordinates of k are in the reciprocal axes of the conventional cell."], "structure": {"cell": {"a": 7.511, "c": 18.369}, "sites": [["K", "3a", 0, 0, 0], ["K", "3a", 0, 0, 0.4995], ["Sr", "3a", 0, 0, 0.2235], ["Ge", "3a", 0, 0, 0.7206], ["Cl", "9b", 0.0688, 0.3362, 0.795], ["Cl", "9b", 0.0828, 0.72, 0.3004]], "relaxed_in": "r²SCAN+rVV10", "starting_structure": "a calculated one from the Alexandria database"}, "values": {"band_gap_eV": 4.93, "gap_type": "indirect, but nearly direct", "valence_top_at": "zone-boundary point k = (0, 0, 1.5)", "conduction_bottom_at": "zone-boundary point k = (0.5, 0, 0.5)", "least_direct_gap_eV": 4.94, "least_direct_gap_at": "zone-boundary point k = (0, 0, 1.5)", "band_gap_with_spin_orbit_eV": 4.88}, "ground_state": {"method": "r²SCAN+rVV10", "program": "dft", "energy_above_hull_meV_per_atom": 76, "band_gap_eV": 4.27, "magnetic_order": "none"}, "notes_on_the_results": {"notes": ["The gap with spin–orbit coupling is HSE06's, less the 0.05 eV that the coupling takes from the gap in r²SCAN on this structure."], "on_the_method": {"known_error": "In our tests on ten ionic halides to which it gave 4 to 6 eV, HSE06 was 1.1 to 2.6 eV narrower than the measured band gap."}}, "run_times": {"this_property": ["HSE06 single point with band energies (10 atoms, 16 k-points, bands at 2 k-points): 22 s on 16 vCPUs (Intel Xeon).", "r²SCAN single point, 2 runs (10 atoms): 5 s (3×3×3 k-mesh) and 10 s (5×5×5 k-mesh) on 4 vCPUs (AMD EPYC).", "r²SCAN single point with band energies, 2 runs (10 atoms, 3×3×3 k-mesh): 13 s (bands at 10 k-points) and 29 s (bands at 42 k-points) on 4 vCPUs (Intel Xeon).", "r²SCAN+SOC single point with band energies (10 atoms, 3×3×3 k-mesh, with a search for the band edges over many further k-points): 39 s on 16 vCPUs (Intel Xeon).", "Together these used 20 vCPU-minutes.", "Of these, the runs added for a study of the band edges with spin–orbit coupling (methods run: r²SCAN, r²SCAN+SOC) used 14 vCPU-minutes.", "A calculation may also rest on runs that weren't added for it."]}}